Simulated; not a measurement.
{"formula": "TmBi2O4Cl", "space_group": "P4/mmm", "property": "lattice thermal conductivity", "of": {"temperature_K": 600}, "method": {"name": "the phonons' Boltzmann equation with three-phonon, four-phonon and isotope scattering, and wave-like tunnelling between branches, on forces from r²SCAN", "program": "Our DFT code, phono3py 4.13 and FourPhonon 1.3, with our own scripts for the force constants", "known_error": "In our test of r²SCAN near 300 K on 7 crystals with such strongly damped phonons, it was typically a factor of 1.4 from the measured value, and mostly too low."}, "notes": ["The conductivity is a mean over directions, for the perfect lattice as it is at 0 K, whether or not that survives to this temperature.", "The force constants were fitted to the forces in 90 randomly displaced supercells, with Born charges found by perturbation theory in our DFT code with r²SCAN.", "The strongest bonds set the cubic forces' share, which says little of a loosely held atom.", "The carriers' medians are weighted by the heat that each mode carries, and that of the free path needn't be the product of the other two. These medians follow whichever modes still carry the heat, so more scattering can raise them.", "The carriers' speed along a direction is only its part that way, and the figures that name no direction are of the mean.", "Branches are counted from the lowest at each wavevector.", "The phonons' mesh has 1,575 wavevectors, and a listed mode's share of the heat is that of all its equivalent wavevectors together. The modes nearest Γ also stand for the longer waves that the mesh misses, so their shares, and those of the lowest frequencies, depend on the mesh.", "Tunnelling between branches is in the conductivity, and is left out of the shares of the heat and of the medians.", "The grains' walls are taken to scatter every phonon. The values by axis within one grain have the bulk crystal's tunnelling.", "The 4f levels of Tm, which scatter phonons and hold heat in a real crystal, are left out.", "Wavevectors q are in the reciprocal axes of the conventional cell.", "The vibrations are calculated without spin–orbit coupling, which can shift them with such heavy atoms.", "Our tests of these vibrations against measurement had no crystal with a partly filled 4f shell in the core.", "The remaining notes are on the crystal's structure and ground state.", "Tm is calculated as trivalent, with its 4f electrons held in the core, so their moment and levels are left out. Its PAW file is pslibrary's, regenerated with an added f projector that was set by agreement with VASP.", "Tm's empty 4f level may really lie below the conduction band, and narrow the gap.", "The gap in r²SCAN is typically 20 to 30% too narrow, by our tests.", "With spin–orbit coupling a gap in r²SCAN is usually too narrow, so it needn't be nearer the real one than the gap without.", "The ground state's values with spin–orbit coupling are our DFT code's without it, plus the changes that VASP finds in r²SCAN, since our DFT code can't add it with our PAW files that hold 4f electrons in the core."], "caution": "Some of these results are doubtful; see the notes after them.", "values": {"conductivity_W_per_m_K": 3.1, "conductivity_by_axis_W_per_m_K": {"a": 4.3, "b": 4.3, "c": 0.66}, "isotopically_pure_conductivity_W_per_m_K": 3.1, "conductivity_in_100_nm_grains_W_per_m_K": 2.7, "conductivity_by_axis_within_one_100_nm_grain_W_per_m_K": {"a": 3.7, "b": 3.7, "c": 0.58}, "frequency_below_which_heat_is_carried_in_100_nm_grains_cm-1": {"50%": 72, "90%": 350}, "percent_of_heat_by_the_lowest_three_branches_in_100_nm_grains": 59, "lattice_thermal_diffusivity_mm2_per_s": 1.3, "isochoric_heat_capacity_MJ_per_m3_K": 2.41, "heat_carriers": {"median_free_path_nm": 10, "median_speed_km_per_s": 2.3, "median_lifetime_ps": 4.9, "percent_of_heat_capacity_that_carries_half_the_heat": 2.8}, "heat_carriers_along_the_best_direction": {"median_speed_km_per_s": 2.1, "median_lifetime_ps": 4.7, "percent_of_heat_capacity_that_carries_half_the_heat": 1.8}, "heat_carriers_along_the_worst_direction": {"median_speed_km_per_s": 1.3, "median_lifetime_ps": 11, "percent_of_heat_capacity_that_carries_half_the_heat": 0.27}, "frequency_below_which_heat_is_carried_cm-1": {"50%": 61, "90%": 335}, "percent_of_heat_by_frequency_cm-1": {"0 to 50": 38, "50 to 100": 37, "100 to 150": 6, "150 to 200": 1, "200 to 250": 1, "250 to 300": 3, "300 to 350": 6, "350 to 400": 4, "over 400": 5}, "percent_of_heat_by_branch": {"1": 18, "2": 26, "3": 21, "4": 7, "5": 4, "6": 1, "7 to 24": 23}, "modes_that_carry_the_most_heat": [{"branch": 2, "at": "q = (1/15, 0, 0)", "equivalent_wavevectors": 4, "frequency_cm-1": 19, "speed_km_per_s": 3.2, "lifetime_ps": 63, "percent_of_heat": 3.5}, {"branch": 3, "at": "q = (1/15, 0, 0)", "equivalent_wavevectors": 4, "frequency_cm-1": 27, "speed_km_per_s": 4.5, "lifetime_ps": 20, "percent_of_heat": 2.3}, {"branch": 3, "at": "q = (1/15, 1/15, 1/7)", "equivalent_wavevectors": 8, "frequency_cm-1": 43, "speed_km_per_s": 4.6, "lifetime_ps": 10, "percent_of_heat": 1.7}, {"branch": 3, "at": "q = (1/15, 0, 1/7)", "equivalent_wavevectors": 8, "frequency_cm-1": 29, "speed_km_per_s": 4.0, "lifetime_ps": 11, "percent_of_heat": 1.6}, {"branch": 2, "at": "q = (2/15, 1/15, 1/7)", "equivalent_wavevectors": 16, "frequency_cm-1": 33, "speed_km_per_s": 2.8, "lifetime_ps": 14, "percent_of_heat": 1.5}, {"branch": 3, "at": "q = (2/15, 1/15, 1/7)", "equivalent_wavevectors": 16, "frequency_cm-1": 61, "speed_km_per_s": 3.9, "lifetime_ps": 6.0, "percent_of_heat": 1.2}, {"branch": 3, "at": "q = (1/15, 1/15, 0)", "equivalent_wavevectors": 4, "frequency_cm-1": 42, "speed_km_per_s": 4.8, "lifetime_ps": 11, "percent_of_heat": 1.2}, {"branch": 2, "at": "q = (2/15, 1/15, 0)", "equivalent_wavevectors": 8, "frequency_cm-1": 32, "speed_km_per_s": 2.9, "lifetime_ps": 20, "percent_of_heat": 1.2}], "heat_capacity_weighted_anharmonic_linewidth_percent_of_frequency": 6.6, "cubic_forces_at_classical_thermal_displacements_percent_of_harmonic": 21, "four_phonon_percent_of_heat_carrying_phonons_scattering": 12, "tunnelling_percent_of_conductivity": 11}, "structure": {"cell": {"a": 3.83, "c": 8.946}, "sites": [["Tm", "1a", 0, 0, 0], ["Bi", "2h", 0.5, 0.5, 0.2756], ["O", "4i", 0, 0.5, 0.1502], ["Cl", "1b", 0, 0, 0.5]], "relaxed_in": "r²SCAN", "starting_structure": "a measured one from the Crystallography Open Database"}, "ground_state": {"method": "r²SCAN", "program": "our DFT code", "energy_above_hull_meV_per_atom": 0, "magnetic_order_without_4f_moments": "none"}, "notes_on_the_results": {"notes": ["The conductivity would be 16% higher without four-phonon scattering, and unchanged in the relaxation-time approximation.", "Our own correction for the longest sound waves, which phono3py's mesh samples poorly, gives 6% of the conductivity.", "Tunnelling isn't calculated again for the mean values without four-phonon scattering, with one isotope of each element and in grains, but is held at 0.34 W/(m K).", "By the fitted force constants, the lowest optical mode at Γ is 59 cm⁻¹, moving the atoms mostly perpendicular to c, with 96% of its kinetic energy on Bi; and the lowest mode of the waves that double the cell, at Z, is 22 cm⁻¹, moving the atoms mostly perpendicular to c, with 67% of its kinetic energy on Bi and 25% on Tm. Under 40 cm⁻¹ the fit can be off by tens of cm⁻¹, and can hide a weak instability.", "At 600 K its phonons are strongly damped. Heat then also shifts their frequencies, which is left out, and can change the value by a third or more.", "A separate calculation of its harmonic spectrum, by frozen waves, found no imaginary mode at its own wavevectors.", "The remaining notes are on the crystal's structure and ground state.", "The ground state's band edges weren't searched for again with spin–orbit coupling, so its gap with that may be too wide."]}, "run_times": {"this_property": ["Drawing of randomly displaced supercells: 1 s on 4 vCPUs (AMD EPYC).", "Our DFT code, r²SCAN single point, 94 runs: from 13 s (24 atoms, 12 k-points) to 35 s (40 atoms, 2×2×2 k-mesh) on 4 vCPUs (AMD EPYC), summing to 36 min.", "Our DFT code, r²SCAN DFPT permittivity and Born charges with their ground state (8 atoms, 100 k-points, 400-point k-mesh for the field's response in a reduced basis, 1,176-point k-mesh for the sum of the electric susceptibility): 1.8 min on 4 vCPUs (AMD EPYC).", "phono3py and FourPhonon, phonon Boltzmann transport with three-phonon scattering and randomly sampled four-phonon processes, after a fit of force constants to given forces (8 atoms, 1,575 three-phonon q-points): 2.9 min on 16 vCPUs (AMD EPYC).", "Together these used 3.3 vCPU-hours."]}}